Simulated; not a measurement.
{"formula": "Ba3LaB24", "space_group": "P4/mmm", "property": "relaxed structure and formation energy", "method": {"name": "r²SCAN", "program": "dft", "known_error": "On alloys and other crystals with few anions or none in our tests, it missed measured formation enthalpies by 0.05 eV per atom and volumes by 1.5% on average. Its competing phases and elements may have used any of our builds. Put on one zero, their energies agreed within 0.13 meV per atom in nine of ten, but about one magnetic run in fifty ended in another state."}, "notes": ["A learned potential took the relaxation's first steps, and DFT finished it. No distortion of lower symmetry was looked for, except any that an order of spins or orbitals brings, so the crystal may be unstable against one.", "The hull is built from a list of measured and predicted phases of these elements, in the same method. Most of those were relaxed by a learned potential and then loosely by DFT, which in a few left the potential's cell as it was.", "The states at the Fermi level are averaged over about 0.1 eV.", "A label such as Ba1 counts that element's sites, in the structure's order.", "Our list of phases has no other structure of this formula, so none was compared."], "values": {"formation_energy_eV_per_atom": -0.538, "energy_above_hull_meV_per_atom": 0, "cohesive_energy_eV_per_atom": 6.2, "band_gap_eV": 0.0, "states_at_fermi_level_per_eV_per_atom": 0.05, "unenhanced_sommerfeld_coefficient_mJ_per_K2_per_mol_of_atoms": 0.12, "density_g_per_cm3": 4.43, "volume_Å3_per_atom": 10.85, "magnetic_order": "none", "dimensions_of_bonding": 3, "is_polar": false, "nearest_neighbours_Å": {"B–B": 1.67, "La–B": 3.08, "Ba–B": 3.11}, "neighbours": {"Ba1 and Ba2": "24 B at 3.11 to 3.14 Å", "La": "24 B (16 at 3.08 and 8 at 3.11 Å)", "B1, B2, B3 and B5": "5 B at 1.73 to 1.78 Å and 4 Ba at 3.11 to 3.13 Å", "B4": "5 B (1 at 1.67 and 4 at 1.76 Å) and 4 La at 3.11 Å", "B6": "5 B (1 at 1.72, 1 at 1.76 and 3 at 1.78 Å), 2 La at 3.08 Å and 2 Ba at 3.14 Å"}, "lowest_mixture_of_other_formulas": [{"formula": "Ba2LaB18", "space_group": "P4/mmm", "share_of_atoms": 0.75, "formation_energy_eV_per_atom": -0.55, "structure_is_by_analogy": true}, {"formula": "BaB6", "space_group": "Pm-3m", "share_of_atoms": 0.25, "formation_energy_eV_per_atom": -0.503, "structure_is_from": "the Materials Project"}], "energy_above_that_mixture_meV_per_atom": 0}, "structure": {"cell": {"a": 4.233, "c": 16.953}, "sites": [["Ba", "1a", 0, 0, 0], ["Ba", "2g", 0, 0, 0.2503], ["La", "1b", 0, 0, 0.5], ["B", "2h", 0.5, 0.5, 0.0518], ["B", "2h", 0.5, 0.5, 0.1999], ["B", "2h", 0.5, 0.5, 0.3031], ["B", "2h", 0.5, 0.5, 0.4508], ["B", "8t", 0.2047, 0.5, 0.1259], ["B", "8t", 0.2031, 0.5, 0.3777]], "relaxed_in": "r²SCAN", "before_relaxation": {"source": "a guess, made by putting other elements into another crystal's structure, and relaxing or resizing it with learned potentials", "space_group": "P4/mmm", "cell": {"a": 4.248, "c": 17.012}, "sites": [["Ba", "1a", 0, 0, 0], ["Ba", "2g", 0, 0, 0.2491], ["La", "1b", 0, 0, 0.5], ["B", "2h", 0.5, 0.5, 0.0518], ["B", "2h", 0.5, 0.5, 0.1999], ["B", "2h", 0.5, 0.5, 0.3036], ["B", "2h", 0.5, 0.5, 0.4506], ["B", "8t", 0.2052, 0.5, 0.1259], ["B", "8t", 0.2047, 0.5, 0.3778]]}}, "notes_on_the_results": {"notes": ["The formation energy is relative to bcc Ba, double hcp La and α-rhombohedral B.", "The relaxed crystal is itself among the listed phases, one built by analogy with a form of Ba₃SmB₂₄.", "No moments survive from a start with parallel spins."]}, "run_times": {"relaxation_and_ground_state": ["The learned potential PET-MAD, first guess at the structure, which DFT may not use (28 atoms): 15 s on 4 vCPUs (AMD EPYC).", "r²SCAN single point, 2 runs (28 atoms): 11 s (144 k-points, light settings) and 20 s (32 k-points, spin-polarised) on 4 vCPUs (AMD EPYC).", "r²SCAN single point, 2 runs (28 atoms): 9 s (144 k-points, spin-polarised, light settings) and 10 s (288 k-points) on 16 vCPUs (AMD EPYC).", "r²SCAN relaxation (28 atoms, 144 k-points, 5 steps): 13 s on 16 vCPUs (AMD EPYC).", "r²SCAN single point with band energies (28 atoms, 243 k-points, bands at 100 k-points): 15 s on 16 vCPUs (AMD EPYC).", "Together these used 16 vCPU-minutes."]}}